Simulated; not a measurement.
{"formula": "Hg3(AsO4)Br", "space_group": "P2_13", "property": "lattice thermal conductivity", "of": {"temperature_K": 300}, "method": {"name": "the phonons' Boltzmann equation by relaxation times, with three-phonon and isotope scattering, and wave-like tunnelling between branches, on forces from r²SCAN", "program": "The DFT code and phono3py 4.13, with our own scripts for the force constants", "known_error": "In our tests near 300 K, some in PBEsol, crystals that were too anharmonic for this method or had imaginary modes came out at 0.3 to 4 times the measured value."}, "notes": ["Wavevectors q are in the reciprocal axes of the conventional cell.", "The values leave out spin–orbit coupling.", "The remaining notes are on the crystal's structure and ground state.", "The gap in r²SCAN is typically 20 to 30% too narrow, by our tests."], "caution": "Some of these results are doubtful; see the notes after them.", "structure": {"cell": {"a": 8.528}, "sites": [["Hg", "12b", 0.058, 0.3984, 0.3573], ["As", "4a", 0.4826, 0.4826, 0.4826], ["O", "4a", 0.3689, 0.3689, 0.3689], ["O", "12b", 0.1034, 0.125, 0.3981], ["Br", "4a", 0.7393, 0.7393, 0.7393]], "relaxed_in": "r²SCAN", "starting_structure": "a measured one from the Crystallography Open Database"}, "values": {"conductivity_W_per_m_K": null}, "ground_state": {"method": "r²SCAN", "program": "dft", "energy_above_hull_meV_per_atom": 0, "magnetic_order": "none"}, "notes_on_the_results": {"notes": ["The conductivity isn't settled, since the fitted force constants give imaginary phonons, among them one of 6i cm⁻¹ at q = (1/6, 1/6, 1/6) (in the Brillouin zone of P2_13), with 93% of its kinetic energy on Hg, which may be the fit's error or a real instability.", "With the imaginary modes simply left out, phono3py gives 0.97 W/(m K) at 300 K, as a mean over directions. That is by relaxation times and tunnelling, and without four-phonon scattering. It may be far off, and counts as no value. In our test in DFT, five real crystals with modes of up to 110i cm⁻¹ came out at 0.3 to 1.9 times their measured conductivities.", "In its harmonic spectrum, by frozen waves, a mode at Γ or on the zone's boundary is too soft, beside the calculation's noise, to be sure of its frequency or that it's real."]}, "run_times": {"this_property": ["Drawing of randomly displaced supercells: 2 s on 4 vCPUs (Intel Xeon).", "r²SCAN single point, 42 runs: from 8 s (108 atoms, 2 k-points) to 97 s (180 atoms, 4 k-points) on 16 vCPUs, summing to 22 min.", "r²SCAN single point, 2 runs (108 atoms, 1 k-point): 38 to 53 s each on 4 vCPUs (Intel Xeon).", "r²SCAN DFPT permittivity and Born charges with their ground state (36 atoms, 32 k-points, further k-points of its own for the field's response): 57 s on 16 vCPUs (Intel Xeon).", "phono3py, harmonic phonons, after a fit of force constants to given forces (36 atoms, 125 q-points): 82 s on 16 vCPUs (Intel Xeon).", "phono3py, phonon Boltzmann transport by relaxation times with three-phonon scattering, after a fit of force constants to given forces (36 atoms, 125 q-points): 97 s on 16 vCPUs (Intel Xeon).", "Together these used 7.0 vCPU-hours."]}}